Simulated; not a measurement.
{"pair": "Mn–In", "atomic_numbers": [25, 49], "series": ["Short-range repulsion between Mn and another atom", "Short-range repulsion between In and another atom"], "about": "The energy of two neutral atoms as they're pushed together, over that of the separate atoms in the same method. It sets how an ion scatters and slows in plasma etching, sputtering and implantation. Each value is that of the lowest electronic state found with the nuclei at rest. A real collision can be too fast to stay in that state, and can eject electrons, and in a solid the neighbours change the last few eV.", "method": "All-electron calculations in PySCF, spin-unrestricted, with scalar relativity (spin-free X2C), Gaussian nuclei, density fitting and no spin–orbit coupling. The basis is Dyall's uncontracted all-electron triple-zeta one, to which we added even-tempered diffuse functions, and d and f functions in its gaps. It has no counterpoise correction. Of the functionals, r²SCAN is the main one, and only ωB97M-V has a term for dispersion.", "search": "At each distance r²SCAN searched the spins and the numbers of filled σ, π, δ and φ orbitals, in the like double-zeta basis, with real orbitals and the symmetry C2v. It moved one electron at a time, tried the neighbouring distances' configurations and orbitals, and tried opposite spins on the two atoms. The other methods ranked up to twelve of its configurations within 2 eV of its lowest, in that basis. Its own lowest few and each of theirs were then run in the triple-zeta basis, where each method gives its lowest. They all start from r²SCAN's orbitals, so they can miss a state that it puts higher or lacks, as where Hartree–Fock would part the two spins further, or slide into another of the same symmetry. No solution's stability was tested, so one may be a saddle point, and too high. For each free atom, up to eight within 2 eV were run in every method. A d-block atom was also run from every high-spin filling of its s and d orbitals, and of their hybrids. Under about 100 eV, Hartree–Fock then made a like search of its own for the pair, and gives the lower of its two results. MP2 and CCSD(T) weren't run on that search's states.", "correlated_methods": "CCSD(T) is unrestricted MP2 in the triple-zeta basis, plus the difference between CCSD(T) and MP2 in the double-zeta one, without its highest empty orbitals. For the pair it's the lowest over the configurations that are lowest in r²SCAN, ωB97M-V or MP2. A run with an amplitude over 0.6 has broken down, and isn't counted, for the pair or for an atom. CCSD(T) also needs the same Hartree–Fock determinant in both bases. So under 100 eV it isn't given where a jump in the difference between their MP2 correlation energies suggests otherwise, as at about 0.2% of points. MP2 and CCSD(T) correlate the outer 36 of the 74 electrons, and are given only at distances where a gap still lies between those and the rest. In MP2 tests of four heavy pairs that freeze shallow shells, that raised the repulsion by up to 4% at 20 to 110 eV, and by up to 16% at a few eV.", "formulas": "ZBL, Kr–C and Molière aren't calculations of this pair. They're the general screened Coulomb formulas that simulators of sputtering and implantation use, with the last two on Firsov's screening length, as in SDTrimSP's manual (Mutzke et al., report IPP 2019-02).", "numerical_checks": "A sample of 89 pairs was searched again, about twice as widely. Atoms with open d shells are the hardest to search, and there is one such atom in 39 of those pairs, and two in 14. Of the sample's 1845 distances, the second search was over 0.05 eV lower at 5 (at worst by 0.08 eV, for Mg–La at 2.2 Å, or 4% of its energy of 2.11 eV), and the first at 4 (at worst by 0.12 eV, for Br–Zr at 2 Å, or 7.1% of its energy of -1.67 eV). At 24 test geometries of 12 pairs, a much finer grid, exact integrals on the same density, and dropping fewer nearly dependent functions each moved r²SCAN's repulsion by at most 0.004 eV, and at most 0.7%.", "lab_check": "This sort of pair hasn't been checked against measurements, which we have only for pairs of noble gases. Pairs of noble gases missed our check against 26 curves of 14 pairs, which were fitted to the scattering of fast beams between 1954 and 1974, and mostly come from one review (Leonas, Sov. Phys. Usp. 15, 266 (1973)). At the middles of those curves, from 0.4 to 78 eV, r²SCAN's closest approach is off by a mean 5.4% (the mark was 5%, the signed mean is +3.7% and the worst 13%), CCSD(T)'s by 5.4% and the ZBL formula's by 9.7%. In its changes between pairs, of a mean 0.61 Å, r²SCAN is off by 21% (the mark was a third), with the right sign in 219 of the 222 over 0.1 Å.", "doubts": ["Some of these results are doubtful; see the notes after them."], "free_atoms_in_r²SCAN": {"Mn": {"spin": 5, "highest_filled_level_eV": -4.55}, "In": {"spin": 1, "highest_filled_level_eV": -3.06}}, "energies_eV": [{"distance_Å": 0.3, "r²SCAN": 7873.6, "LDA": 7852.9, "PBE0": 7869.5, "ωB97M-V": 7874.0, "Hartree–Fock": 7884.5, "MP2": 7878.6, "CCSD(T)": 7879.7, "ZBL": 7955.7, "Kr–C": 7734.7, "Molière": 8094.9}, {"distance_Å": 0.35, "r²SCAN": 5300.7, "LDA": 5283.5, "PBE0": 5297.3, "ωB97M-V": 5300.8, "Hartree–Fock": 5309.4, "MP2": 5303.9, "CCSD(T)": 5304.8, "ZBL": 5361.4, "Kr–C": 5222.4, "Molière": 5701.4}, {"distance_Å": 0.4, "r²SCAN": 3700.6, "LDA": 3685.5, "PBE0": 3697.7, "ωB97M-V": 3700.9, "Hartree–Fock": 3708.7, "MP2": 3703.8, "CCSD(T)": 3704.5, "ZBL": 3737.6, "Kr–C": 3638.6, "Molière": 4144.2}, {"distance_Å": 0.45, "r²SCAN": 2672.0, "LDA": 2659.0, "PBE0": 2670.0, "ωB97M-V": 2673.0, "Hartree–Fock": 2680.3, "MP2": 2676.0, "CCSD(T)": 2676.5, "ZBL": 2677.5, "Kr–C": 2600.0, "Molière": 3081.0}, {"distance_Å": 0.5, "r²SCAN": 1969.9, "LDA": 1958.6, "PBE0": 1968.6, "ωB97M-V": 1971.1, "Hartree–Fock": 1979.4, "MP2": 1973.0, "CCSD(T)": 1974.2, "ZBL": 1961.1, "Kr–C": 1897.2, "Molière": 2329.1}, {"distance_Å": 0.6, "r²SCAN": 1056.7, "LDA": 1048.6, "PBE0": 1055.8, "ωB97M-V": 1057.9, "Hartree–Fock": 1063.8, "MP2": 1058.3, "CCSD(T)": 1059.4, "ZBL": 1108.2, "Kr–C": 1062.5, "Molière": 1378.6}, {"distance_Å": 0.7, "r²SCAN": 595.6, "LDA": 589.4, "PBE0": 595.3, "ωB97M-V": 597.0, "Hartree–Fock": 603.2, "MP2": 596.4, "CCSD(T)": 597.9, "ZBL": 659.9, "Kr–C": 627.0, "Molière": 842.8}, {"distance_Å": 0.8, "r²SCAN": 359.6, "LDA": 354.5, "PBE0": 359.6, "ωB97M-V": 361.0, "Hartree–Fock": 367.5, "MP2": 359.6, "CCSD(T)": 361.5, "ZBL": 408.5, "Kr–C": 384.7, "Molière": 526.7}, {"distance_Å": 0.9, "r²SCAN": 230.0, "LDA": 225.4, "PBE0": 230.2, "ωB97M-V": 231.2, "Hartree–Fock": 237.7, "MP2": 229.6, "CCSD(T)": 231.6, "ZBL": 260.7, "Kr–C": 243.1, "Molière": 334.6}, {"distance_Å": 1.0, "r²SCAN": 151.4, "LDA": 147.7, "PBE0": 151.9, "ωB97M-V": 153.0, "Hartree–Fock": 158.8, "MP2": 151.1, "CCSD(T)": 153.2, "ZBL": 170.5, "Kr–C": 157.0, "Molière": 215.3}, {"distance_Å": 1.1, "r²SCAN": 100.5, "LDA": 97.15, "PBE0": 101.0, "ωB97M-V": 101.8, "Hartree–Fock": 107.6, "MP2": 99.37, "CCSD(T)": 102.2, "ZBL": 114.0, "Kr–C": 103.1, "Molière": 139.9}, {"distance_Å": 1.2, "r²SCAN": 67.17, "LDA": 63.74, "PBE0": 68.13, "ωB97M-V": 68.8, "Hartree–Fock": 73.37, "MP2": 64.18, "CCSD(T)": 68.69, "ZBL": 77.61, "Kr–C": 68.56, "Molière": 91.67}, {"distance_Å": 1.3, "r²SCAN": 44.45, "LDA": 41.76, "PBE0": 45.47, "ωB97M-V": 45.99, "Hartree–Fock": 49.76, "MP2": 42.08, "CCSD(T)": 46.5, "ZBL": 53.77, "Kr–C": 46.07, "Molière": 60.49}, {"distance_Å": 1.4, "r²SCAN": 29.53, "LDA": 27.2, "PBE0": 30.41, "ωB97M-V": 31.04, "Hartree–Fock": 33.76, "MP2": 31.01, "CCSD(T)": 31.16, "ZBL": 37.84, "Kr–C": 31.21, "Molière": 40.16}, {"distance_Å": 1.5, "r²SCAN": 19.09, "LDA": 17.39, "PBE0": 19.98, "ωB97M-V": 20.59, "Hartree–Fock": 23.25, "MP2": 20.97, "CCSD(T)": 20.65, "ZBL": 27.01, "Kr–C": 21.28, "Molière": 26.79}, {"distance_Å": 1.6, "r²SCAN": 12.25, "LDA": 10.73, "PBE0": 13.13, "ωB97M-V": 13.73, "Hartree–Fock": 16.21, "MP2": 14.16, "CCSD(T)": 13.78, "ZBL": 19.54, "Kr–C": 14.59, "Molière": 17.96}, {"distance_Å": 1.8, "r²SCAN": 4.74, "LDA": 3.504, "PBE0": 5.574, "ωB97M-V": 6.162, "Hartree–Fock": 8.019, "MP2": 6.633, "CCSD(T)": 6.204, "ZBL": 10.59, "Kr–C": 6.945, "Molière": 8.157}, {"distance_Å": 2.0, "r²SCAN": 1.473, "LDA": 0.465, "PBE0": 2.242, "ωB97M-V": 2.84, "Hartree–Fock": 3.978, "MP2": 3.182, "CCSD(T)": 2.883, "ZBL": 5.97, "Kr–C": 3.352, "Molière": 3.752}, {"distance_Å": 2.2, "r²SCAN": 0.146, "LDA": -0.705, "PBE0": 0.662, "ωB97M-V": 1.016, "Hartree–Fock": 1.985, "MP2": 1.391, "CCSD(T)": 1.102, "ZBL": 3.472, "Kr–C": 1.635, "Molière": 1.743}, {"distance_Å": 2.4, "r²SCAN": -0.616, "LDA": -1.393, "PBE0": -0.228, "ωB97M-V": 0.157, "Hartree–Fock": 0.903, "MP2": 0.472, "CCSD(T)": 0.208, "ZBL": 2.069, "Kr–C": 0.805, "Molière": 0.817}, {"distance_Å": 2.6, "r²SCAN": -0.956, "LDA": -1.606, "PBE0": -0.602, "ωB97M-V": -0.213, "Hartree–Fock": 0.274, "MP2": 0.06, "CCSD(T)": -0.188, "ZBL": 1.257, "Kr–C": 0.399, "Molière": 0.385}], "closest_approach": {"about": "The turning point of a head-on collision with that energy in the centre-of-mass frame, by interpolating each method's energies.", "values": [{"energy_eV": 1, "distance_Å": {"r²SCAN": 2.056, "LDA": 1.948, "PBE0": 2.146, "ωB97M-V": 2.203, "Hartree–Fock": 2.378, "MP2": 2.269, "CCSD(T)": 2.217, "ZBL": 2.694, "Kr–C": 2.338, "Molière": 2.346}, "formulas'_errors_in_%_of_r²SCAN's_distance": {"ZBL": 31.0, "Kr–C": 13.8, "Molière": 14.1}, "of_the_methods_but_Hartree–Fock": {"spread_in_%_of_r²SCAN's_distance": 15.6, "against_ZBL": "all stop the atoms closer together"}}, {"energy_eV": 3, "distance_Å": {"r²SCAN": 1.885, "LDA": 1.824, "PBE0": 1.939, "ωB97M-V": 1.987, "Hartree–Fock": 2.082, "MP2": 2.015, "CCSD(T)": 1.99, "ZBL": 2.256, "Kr–C": 2.031, "Molière": 2.058}, "formulas'_errors_in_%_of_r²SCAN's_distance": {"ZBL": 19.7, "Kr–C": 7.7, "Molière": 9.2}, "of_the_methods_but_Hartree–Fock": {"spread_in_%_of_r²SCAN's_distance": 10.2, "against_ZBL": "all stop the atoms closer together"}}, {"energy_eV": 10, "distance_Å": {"r²SCAN": 1.644, "LDA": 1.614, "PBE0": 1.664, "ωB97M-V": 1.678, "Hartree–Fock": 1.737, "MP2": 1.691, "CCSD(T)": 1.679, "ZBL": 1.819, "Kr–C": 1.701, "Molière": 1.748}, "formulas'_errors_in_%_of_r²SCAN's_distance": {"ZBL": 10.6, "Kr–C": 3.5, "Molière": 6.3}, "of_the_methods_but_Hartree–Fock": {"spread_in_%_of_r²SCAN's_distance": 4.7, "against_ZBL": "all stop the atoms closer together"}}, {"energy_eV": 30, "distance_Å": {"r²SCAN": 1.396, "LDA": 1.377, "PBE0": 1.403, "ωB97M-V": 1.408, "Hartree–Fock": 1.431, "MP2": 1.409, "CCSD(T)": 1.409, "ZBL": 1.468, "Kr–C": 1.41, "Molière": 1.472}, "formulas'_errors_in_%_of_r²SCAN's_distance": {"ZBL": 5.2, "Kr–C": 1.0, "Molière": 5.4}, "of_the_methods_but_Hartree–Fock": {"spread_in_%_of_r²SCAN's_distance": 2.3, "against_ZBL": "all stop the atoms closer together"}}, {"energy_eV": 100, "distance_Å": {"r²SCAN": 1.101, "LDA": 1.093, "PBE0": 1.102, "ωB97M-V": 1.105, "Hartree–Fock": 1.119, "MP2": 1.099, "CCSD(T)": 1.105, "ZBL": 1.133, "Kr–C": 1.107, "Molière": 1.179}, "formulas'_errors_in_%_of_r²SCAN's_distance": {"ZBL": 2.9, "Kr–C": 0.6, "Molière": 7.1}, "of_the_methods_but_Hartree–Fock": {"spread_in_%_of_r²SCAN's_distance": 1.1, "against_ZBL": "all stop the atoms closer together"}}, {"energy_eV": 300, "distance_Å": {"r²SCAN": 0.839, "LDA": 0.836, "PBE0": 0.839, "ωB97M-V": 0.84, "Hartree–Fock": 0.845, "MP2": 0.839, "CCSD(T)": 0.841, "ZBL": 0.868, "Kr–C": 0.853, "Molière": 0.925}, "formulas'_errors_in_%_of_r²SCAN's_distance": {"ZBL": 3.4, "Kr–C": 1.7, "Molière": 10.1}, "of_the_methods_but_Hartree–Fock": {"spread_in_%_of_r²SCAN's_distance": 0.6, "against_ZBL": "all stop the atoms closer together"}}, {"energy_eV": 1000, "distance_Å": {"r²SCAN": 0.609, "LDA": 0.608, "PBE0": 0.609, "ωB97M-V": 0.609, "Hartree–Fock": 0.61, "MP2": 0.61, "CCSD(T)": 0.61, "ZBL": 0.619, "Kr–C": 0.611, "Molière": 0.665}, "formulas'_errors_in_%_of_r²SCAN's_distance": {"ZBL": 1.6, "Kr–C": 0.3, "Molière": 9.1}, "of_the_methods_but_Hartree–Fock": {"spread_in_%_of_r²SCAN's_distance": 0.3, "against_ZBL": "all stop the atoms closer together"}}, {"energy_eV": 3000, "distance_Å": {"r²SCAN": 0.4318, "LDA": 0.4311, "PBE0": 0.4317, "ωB97M-V": 0.4318, "Hartree–Fock": 0.4322, "MP2": 0.432, "CCSD(T)": 0.432, "ZBL": 0.4325, "Kr–C": 0.4283, "Molière": 0.4547}, "formulas'_errors_in_%_of_r²SCAN's_distance": {"ZBL": 0.2, "Kr–C": -0.8, "Molière": 5.3}, "of_the_methods_but_Hartree–Fock": {"spread_in_%_of_r²SCAN's_distance": 0.2, "against_ZBL": "all stop the atoms closer together"}}]}, "momentum_transfer_cross_section": {"about": "The classical scattering integral of 1 − cos θ over the impact area, at that energy in the centre-of-mass frame, by our own quadrature. A calculated curve counts only where it's positive, so the pair's attraction is left out. The nuclear stopping is the energy that the moving atom loses to one at rest, integrated over the impact area, and so is that area times half its loss in a head-on collision. It's for the elements' mean masses, and leaves out electronic stopping.", "values": [{"energy_eV": 100, "area_Å²": {"r²SCAN": 4.46, "LDA": 4.38, "PBE0": 4.48, "ωB97M-V": 4.49, "Hartree–Fock": 4.6, "MP2": 4.37, "CCSD(T)": 4.49, "ZBL": 4.72, "Kr–C": 4.47, "Molière": 5.0}, "formulas'_errors_in_%_of_r²SCAN's_area": {"ZBL": 5.8, "Kr–C": 0.3, "Molière": 12.2}, "nuclear_stopping": {"Mn on In": {"energy_in_the_laboratory_eV": 148, "eV_Å²": {"r²SCAN": 289.0, "ZBL": 305.0}}, "In on Mn": {"energy_in_the_laboratory_eV": 309, "eV_Å²": {"r²SCAN": 603.0, "ZBL": 638.0}}}}, {"energy_eV": 300, "area_Å²": {"r²SCAN": 2.69, "LDA": 2.67, "PBE0": 2.69, "ωB97M-V": 2.7, "Hartree–Fock": 2.74, "MP2": 2.68, "CCSD(T)": 2.7, "ZBL": 2.84, "Kr–C": 2.74, "Molière": 3.18}, "formulas'_errors_in_%_of_r²SCAN's_area": {"ZBL": 5.4, "Kr–C": 1.8, "Molière": 18.0}, "nuclear_stopping": {"Mn on In": {"energy_in_the_laboratory_eV": 444, "eV_Å²": {"r²SCAN": 523.0, "ZBL": 552.0}}, "In on Mn": {"energy_in_the_laboratory_eV": 927, "eV_Å²": {"r²SCAN": 1090.0, "ZBL": 1150.0}}}}, {"energy_eV": 1000, "area_Å²": {"r²SCAN": 1.43, "LDA": 1.42, "PBE0": 1.43, "ωB97M-V": 1.43, "Hartree–Fock": 1.43, "MP2": 1.43, "CCSD(T)": 1.43, "ZBL": 1.5, "Kr–C": 1.46, "Molière": 1.74}, "formulas'_errors_in_%_of_r²SCAN's_area": {"ZBL": 5.3, "Kr–C": 2.5, "Molière": 21.6}, "nuclear_stopping": {"Mn on In": {"energy_in_the_laboratory_eV": 1478, "eV_Å²": {"r²SCAN": 924.0, "ZBL": 973.0}}, "In on Mn": {"energy_in_the_laboratory_eV": 3090, "eV_Å²": {"r²SCAN": 1930.0, "ZBL": 2030.0}}}}, {"energy_eV": 3000, "area_Å²": {"r²SCAN": 0.761, "LDA": 0.759, "PBE0": 0.761, "ωB97M-V": 0.761, "Hartree–Fock": 0.763, "MP2": 0.762, "CCSD(T)": 0.762, "ZBL": 0.767, "Kr–C": 0.75, "Molière": 0.872}, "formulas'_errors_in_%_of_r²SCAN's_area": {"ZBL": 0.7, "Kr–C": -1.4, "Molière": 14.5}, "nuclear_stopping": {"Mn on In": {"energy_in_the_laboratory_eV": 4435, "eV_Å²": {"r²SCAN": 1480.0, "ZBL": 1490.0}}, "In on Mn": {"energy_in_the_laboratory_eV": 9270, "eV_Å²": {"r²SCAN": 3090.0, "ZBL": 3110.0}}}}]}, "electronic_states": {"about": "In r²SCAN. The screening is the energy as a share of the bare nuclei's repulsion. The spin is the excess of electrons with one spin over those with the other, or 2S. Where S² is well over S(S + 1), the determinant mixes several spin states, and its spin needn't be the true ground state's. Other methods' spins are given where their lowest configuration's differs. A dipole is positive if the second atom's end is. The next configuration's energy is over the lowest's, and is given only where one that was run lies within 1 eV. It has to differ in its numbers of σ, π, δ or φ electrons, or of doubly filled orbitals.", "values": [{"distance_Å": 0.3, "screening": 0.134, "electrons": "30 σ, 31 π, 12 δ, 1 φ", "spin": 2, "S²": 2.06, "highest_filled_level_eV": -5.17, "dipole_D": 1.63, "spin_in_other_methods": {"Hartree–Fock": 0, "MP2": 0, "CCSD(T)": 0}, "next_configuration_eV": 0.46, "starts_tried": 9}, {"distance_Å": 0.35, "screening": 0.105, "electrons": "30 σ, 32 π, 12 δ", "spin": 0, "S²": 0.0, "highest_filled_level_eV": -5.92, "dipole_D": 2.17, "starts_tried": 5}, {"distance_Å": 0.4, "screening": 0.0839, "electrons": "30 σ, 32 π, 12 δ", "spin": 0, "S²": 0.0, "highest_filled_level_eV": -5.95, "dipole_D": 1.91, "starts_tried": 7}, {"distance_Å": 0.45, "screening": 0.0682, "electrons": "30 σ, 32 π, 12 δ", "spin": 0, "S²": 0.5, "highest_filled_level_eV": -5.78, "dipole_D": 1.0, "next_configuration_eV": 0.67, "starts_tried": 17}, {"distance_Å": 0.5, "screening": 0.0558, "electrons": "30 σ, 32 π, 12 δ", "spin": 0, "S²": 0.0, "highest_filled_level_eV": -5.86, "dipole_D": -2.2, "spin_in_other_methods": {"Hartree–Fock": 2}, "next_configuration_eV": 0.41, "starts_tried": 11}, {"distance_Å": 0.6, "screening": 0.0359, "electrons": "30 σ, 32 π, 12 δ", "spin": 0, "S²": 0.0, "highest_filled_level_eV": -4.61, "dipole_D": -1.52, "spin_in_other_methods": {"Hartree–Fock": 2}, "next_configuration_eV": 0.28, "starts_tried": 15}, {"distance_Å": 0.7, "screening": 0.0236, "electrons": "30 σ, 32 π, 12 δ", "spin": 0, "S²": 0.0, "highest_filled_level_eV": -4.69, "dipole_D": -1.3, "spin_in_other_methods": {"Hartree–Fock": 2}, "next_configuration_eV": 0.6, "starts_tried": 10}, {"distance_Å": 0.8, "screening": 0.0163, "electrons": "30 σ, 32 π, 12 δ", "spin": 0, "S²": 0.0, "highest_filled_level_eV": -4.89, "dipole_D": -1.33, "next_configuration_eV": 0.72, "starts_tried": 12}, {"distance_Å": 0.9, "screening": 0.0117, "electrons": "30 σ, 32 π, 12 δ", "spin": 0, "S²": 0.26, "highest_filled_level_eV": -4.96, "dipole_D": -1.32, "spin_in_other_methods": {"Hartree–Fock": 2}, "next_configuration_eV": 0.45, "starts_tried": 12}, {"distance_Å": 1.0, "screening": 0.00858, "electrons": "30 σ, 32 π, 12 δ", "spin": 4, "S²": 6.02, "highest_filled_level_eV": -3.98, "dipole_D": -2.2, "next_configuration_eV": 0.14, "starts_tried": 22}, {"distance_Å": 1.1, "screening": 0.00627, "electrons": "30 σ, 32 π, 12 δ", "spin": 4, "S²": 6.02, "highest_filled_level_eV": -4.61, "dipole_D": -1.74, "spin_in_other_methods": {"Hartree–Fock": 6, "MP2": 0}, "next_configuration_eV": 0.32, "starts_tried": 23}, {"distance_Å": 1.2, "screening": 0.00457, "electrons": "31 σ, 32 π, 11 δ", "spin": 2, "S²": 3.19, "highest_filled_level_eV": -4.77, "dipole_D": -2.02, "spin_in_other_methods": {"LDA": 0, "Hartree–Fock": 6, "MP2": 0, "CCSD(T)": 0}, "next_configuration_eV": 0.23, "starts_tried": 26}, {"distance_Å": 1.3, "screening": 0.00328, "electrons": "31 σ, 32 π, 11 δ", "spin": 2, "S²": 2.79, "highest_filled_level_eV": -4.38, "dipole_D": -2.52, "spin_in_other_methods": {"Hartree–Fock": 8, "MP2": 0, "CCSD(T)": 0}, "next_configuration_eV": 0.48, "starts_tried": 20}, {"distance_Å": 1.4, "screening": 0.00234, "electrons": "32 σ, 32 π, 10 δ", "spin": 4, "S²": 6.64, "highest_filled_level_eV": -4.11, "dipole_D": -0.53, "spin_in_other_methods": {"LDA": 2, "ωB97M-V": 2, "Hartree–Fock": 8, "MP2": 2}, "next_configuration_eV": 0.13, "starts_tried": 24}, {"distance_Å": 1.5, "screening": 0.00162, "electrons": "32 σ, 32 π, 10 δ", "spin": 4, "S²": 6.55, "highest_filled_level_eV": -4.22, "dipole_D": -0.6, "spin_in_other_methods": {"Hartree–Fock": 8}, "next_configuration_eV": 0.81, "starts_tried": 22}, {"distance_Å": 1.6, "screening": 0.00111, "electrons": "32 σ, 32 π, 10 δ", "spin": 4, "S²": 6.54, "highest_filled_level_eV": -4.33, "dipole_D": -0.71, "next_configuration_eV": 0.94, "starts_tried": 18}, {"distance_Å": 1.8, "screening": 0.000484, "electrons": "32 σ, 32 π, 10 δ", "spin": 4, "S²": 6.65, "highest_filled_level_eV": -4.31, "dipole_D": -0.92, "spin_in_other_methods": {"Hartree–Fock": 8}, "next_configuration_eV": 0.79, "starts_tried": 18}, {"distance_Å": 2.0, "screening": 0.000167, "electrons": "32 σ, 32 π, 10 δ", "spin": 4, "S²": 6.84, "highest_filled_level_eV": -4.03, "dipole_D": -1.1, "spin_in_other_methods": {"Hartree–Fock": 8, "MP2": 8}, "next_configuration_eV": 0.57, "starts_tried": 18}, {"distance_Å": 2.2, "screening": 1.82e-05, "electrons": "32 σ, 32 π, 10 δ", "spin": 4, "S²": 7.02, "highest_filled_level_eV": -3.8, "dipole_D": -1.29, "spin_in_other_methods": {"Hartree–Fock": 8}, "next_configuration_eV": 0.09, "starts_tried": 21}, {"distance_Å": 2.4, "screening": -8.38e-05, "electrons": "33 σ, 31 π, 10 δ", "spin": 4, "S²": 6.71, "highest_filled_level_eV": -3.91, "dipole_D": -1.23, "next_configuration_eV": 0.34, "starts_tried": 23}, {"distance_Å": 2.6, "screening": -0.000141, "electrons": "33 σ, 31 π, 10 δ", "spin": 4, "S²": 6.82, "highest_filled_level_eV": -3.67, "dipole_D": -1.26, "next_configuration_eV": 0.41, "starts_tried": 19}]}, "convergence_with_the_basis": [{"distance_Å": 0.45, "r²SCAN_eV": {"double_zeta": 2712.2, "triple_zeta": 2672.0, "quadruple_zeta": 2664.9}, "triple_over_quadruple_in_%": 0.3}, {"distance_Å": 0.8, "r²SCAN_eV": {"double_zeta": 368.8, "triple_zeta": 359.6, "quadruple_zeta": 358.0}, "triple_over_quadruple_in_%": 0.5}, {"distance_Å": 1.4, "r²SCAN_eV": {"double_zeta": 29.82, "triple_zeta": 29.53, "quadruple_zeta": 29.48}, "triple_over_quadruple_in_%": 0.2}, {"distance_Å": 1.8, "r²SCAN_eV": {"double_zeta": 4.798, "triple_zeta": 4.74, "quadruple_zeta": 4.72}, "triple_over_quadruple_in_%": 0.4}], "against_VASP": {"about": "How close VASP's PAW files can come. These are other runs than those above: r²SCAN without spin and with Fermi smearing of 0.3 eV, for the pair and its atoms, so that both codes treat spin and occupations alike. The values are free energies. VASP had its PBE-made files, a cubic box of 11 Å and the stated cutoff. Its error is against PySCF with all electrons, and includes those of its frozen cores, its overlapping spheres, its cutoff and its box, and that of PySCF's basis. The box's reached 3.5% in tests with Cs, at 3 eV. VASP's error is given as a percentage only where the all-electron repulsion is over 3 eV. A null is a run that didn't converge or finish, as VASP's may not where its spheres overlap far.", "values": [{"distance_Å": 1.0, "all_electrons_eV": 147.2, "VASP_eV": {"Mn and In at 400 eV": 11.09, "Mn_pv and In_d at 400 eV": 45.91, "Mn_sv_GW and In_sv_GW at 900 eV": 170.4}, "error_in_%": {"Mn and In at 400 eV": -92.5, "Mn_pv and In_d at 400 eV": -68.8, "Mn_sv_GW and In_sv_GW at 900 eV": 15.8}}, {"distance_Å": 1.1, "all_electrons_eV": 96.37, "VASP_eV": {"Mn and In at 400 eV": 6.296, "Mn_pv and In_d at 400 eV": 29.72, "Mn_sv_GW and In_sv_GW at 900 eV": 102.1}, "error_in_%": {"Mn and In at 400 eV": -93.5, "Mn_pv and In_d at 400 eV": -69.2, "Mn_sv_GW and In_sv_GW at 900 eV": 6.0}}, {"distance_Å": 1.2, "all_electrons_eV": 62.71, "VASP_eV": {"Mn and In at 400 eV": 4.154, "Mn_pv and In_d at 400 eV": 23.13, "Mn_sv_GW and In_sv_GW at 900 eV": 63.65}, "error_in_%": {"Mn and In at 400 eV": -93.4, "Mn_pv and In_d at 400 eV": -63.1, "Mn_sv_GW and In_sv_GW at 900 eV": 1.5}}, {"distance_Å": 1.3, "all_electrons_eV": 40.51, "VASP_eV": {"Mn and In at 400 eV": 3.312, "Mn_pv and In_d at 400 eV": 19.55, "Mn_sv_GW and In_sv_GW at 900 eV": 40.58}, "error_in_%": {"Mn and In at 400 eV": -91.8, "Mn_pv and In_d at 400 eV": -51.7, "Mn_sv_GW and In_sv_GW at 900 eV": 0.2}}, {"distance_Å": 1.4, "all_electrons_eV": 25.9, "VASP_eV": {"Mn and In at 400 eV": 2.969, "Mn_pv and In_d at 400 eV": 16.26, "Mn_sv_GW and In_sv_GW at 900 eV": 25.92}, "error_in_%": {"Mn and In at 400 eV": -88.5, "Mn_pv and In_d at 400 eV": -37.2, "Mn_sv_GW and In_sv_GW at 900 eV": 0.1}}, {"distance_Å": 1.5, "all_electrons_eV": 16.3, "VASP_eV": {"Mn and In at 400 eV": 2.684, "Mn_pv and In_d at 400 eV": 12.69, "Mn_sv_GW and In_sv_GW at 900 eV": 16.34}, "error_in_%": {"Mn and In at 400 eV": -83.5, "Mn_pv and In_d at 400 eV": -22.2, "Mn_sv_GW and In_sv_GW at 900 eV": 0.3}}, {"distance_Å": 1.6, "all_electrons_eV": 9.967, "VASP_eV": {"Mn and In at 400 eV": 2.251, "Mn_pv and In_d at 400 eV": 9.037, "Mn_sv_GW and In_sv_GW at 900 eV": 10.01}, "error_in_%": {"Mn and In at 400 eV": -77.4, "Mn_pv and In_d at 400 eV": -9.3, "Mn_sv_GW and In_sv_GW at 900 eV": 0.4}}, {"distance_Å": 1.8, "all_electrons_eV": 2.959, "VASP_eV": {"Mn and In at 400 eV": 0.884, "Mn_pv and In_d at 400 eV": 3.098, "Mn_sv_GW and In_sv_GW at 900 eV": 2.974}}, {"distance_Å": 2.0, "all_electrons_eV": -0.135, "VASP_eV": {"Mn and In at 400 eV": -0.588, "Mn_pv and In_d at 400 eV": -0.067, "Mn_sv_GW and In_sv_GW at 900 eV": -0.127}}, {"distance_Å": 2.2, "all_electrons_eV": -1.423, "VASP_eV": {"Mn and In at 400 eV": -1.528, "Mn_pv and In_d at 400 eV": -1.39, "Mn_sv_GW and In_sv_GW at 900 eV": -1.415}}]}, "notes_on_the_results": {"doubts": ["At 1.4 Å a coupled-cluster amplitude is over 0.25, so one determinant describes the pair poorly, and MP2 and CCSD(T) are less sure there."]}, "run_times": ["a free atom's levels in PySCF, in r²SCAN and then Hartree–Fock, to choose its frozen core, 2 runs (1 atoms): 3 to 7 s each on 16 vCPUs (AMD EPYC).", "all-electron runs of a free atom in PySCF: a search of its configurations in r²SCAN, and then LDA, PBE0, ωB97M-V, Hartree–Fock, MP2 and CCSD(T), 2 runs (1 atoms): 30 to 37 s each on 16 vCPUs (AMD EPYC, Intel Xeon).", "all-electron runs of the pair at each distance in PySCF: a search of its configurations in r²SCAN, and then LDA, PBE0, ωB97M-V, Hartree–Fock, MP2 and CCSD(T) (2 atoms): 5,137 s on 32 vCPUs (AMD EPYC).", "a search of the pair's configurations, in all-electron Hartree–Fock in PySCF (2 atoms): 3,372 s on 16 vCPUs (AMD EPYC).", "all-electron runs of a free atom in PySCF, from each high-spin filling of its s and d orbitals: r²SCAN, LDA, PBE0, ωB97M-V, Hartree–Fock, MP2 and CCSD(T) (1 atoms): 79 s on 16 vCPUs (Intel Xeon).", "all-electron r²SCAN single points without spin in PySCF, of the pair and its atoms (2 atoms): 237 s on 16 vCPUs (AMD EPYC)."]}